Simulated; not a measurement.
{"material": "amorphous La₁O₁.₂₉N₀.₁₄ on InP", "family": "amorphous insulators on silicon, germanium and other cubic channels", "design": {"channel": "InP", "host": "La", "guest": null, "share": 0.3, "nitrogen": 0.1}, "what": "one periodic stack of amorphous La₁O₁.₂₉N₀.₁₄ and InP(001), with two interfaces", "formula": "In48La52N8O78P40", "method": "A stack is periodic, with two abrupt interfaces on InP(001), and has no native oxide, interlayer, hydrogen or fixed charge. Both of the channel's faces end in In. The insulator has just enough extra anions to take the electrons of the faces' cut bonds. The insulator was melted and quenched between the faces by the learned potential PET-MAD, with every mass set to 25 u, under restraints that keep the channel whole, its back bonds free of anions, the anions apart and the film unpolarised. Then r²SCAN relaxed it for up to about eight steps at one k-point, with the channel's inner planes held, and lined up the two sides by the potentials at their atoms. The insulator's edges are medians over 6 cells of the glass alone, which PET-MAD quenched and r²SCAN relaxed. They are from PBE0 with 1/ε∞ of exact exchange, in one snapshot of PET-MAD's zero-point and 300 K vibrations. The channel's edges are HSE06's at r²SCAN's lattice, with the valence edge raised as spin–orbit coupling raises r²SCAN's. The code is our DFT code, but for the channel's lattice and spin–orbit shift and the glass's ε∞, which are VASP's.", "check_against_measurements": {"summary": "This method failed its check, against internal photoemission from one group on 12 channels and photoemission from seven groups on silicon. Between channels, a change in the insulator's conduction edge over the channel's valence edge was 0.68 eV off (root mean square), where 0.5 was allowed and predicting no change gives 0.70. A change of insulator was 0.69 eV off for electrons, against 0.64, and 0.87 for holes, against 0.92. Without silica, both were about twice as far off as predicting no change. Against internal photoemission, the conduction edges of insulators other than silica lay 0.5 eV too low on silicon, on average, and 0.5 eV too high on germanium. Barriers for holes were 0.7 eV too high on average, and Al₂O₃'s and HfO₂'s on silicon 0.9 to 2.3 eV too high. Nine of the alloy channels weren't compared, SiGe among them. The channel's gap, which the barrier for electrons subtracts, is unchecked, as are the density, the permittivity and the bonds.", "properties": {}}, "caveats": ["The potential feels no long-range field, and it sets where the ions near the interface end up, and so the interface's dipole. Melting eight pairs again in r²SCAN moved their mean barriers by up to 0.7 eV, and the standard errors leave that out.", "A stack has a gap if r²SCAN gives it over 0.3 eV at its one k-point. The others are averaged in, and the mean is unsound if they are the majority.", "By our own rule, a cell is partly crystallised if its cations' strongest Bragg peak is over half a perfect crystal's. Glassy ones have 0.15 to 0.4 of it, and some lie between.", "The hybrid's gaps of these glasses can miss those of real films by about 2 eV either way. Silica's is 9.9 eV against a measured 8.9 (Afanas'ev and Stesmans, 2000)."], "this_stack": {"electron_barrier_ev": 2.03, "hole_barrier_ev": 0.559, "r2scan_gap_at_one_k_point_ev": 1.533}, "mean_of_all_stacks": {"electron_barrier_ev": 2.099, "hole_barrier_ev": 0.49, "percent_with_a_gap": 80.0}, "partly_crystallised": false, "strongest_bragg_peak_of_the_cations": 0.262, "mean_atom_of_the_channel_faces": {"bonds_to_insulator_anions": 2.25, "bonds_to_insulator_cations": 0.0, "bonds_along_the_face": 0.0, "share_with_under_four_bonds": 0.0}, "largest_force_left_ev_angstrom": 0.095, "quench_ps": 14.1, "structure_from_learned_potential": {"lattice_angstrom": [[11.81, 0.0, 0.0], [0.0, 11.81, 0.0], [0.0, 0.0, 35.059]], "sites_fractional": [["In", 0.0104, 0.0071, 0.4151], ["In", 0.2523, 0.2326, 0.4425], ["In", 0.9726, 0.4587, 0.4226], ["In", 0.2774, 0.7805, 0.4173], ["In", 0.4972, 0.0332, 0.4223], ["In", 0.7314, 0.2373, 0.4197], ["In", 0.4627, 0.4727, 0.4308], ["In", 0.7786, 0.7969, 0.4162], ["P", 0.1313, 0.3623, 0.3874], ["P", 0.3624, 0.1408, 0.3799], ["P", 0.1311, 0.8753, 0.3759], ["P", 0.3768, 0.6195, 0.3836], ["P", 0.6124, 0.3828, 0.3829], ["P", 0.8758, 0.1326, 0.3776], ["P", 0.6216, 0.8894, 0.3791], ["P", 0.8718, 0.6239, 0.382], ["In", 0.006, 0.2549, 0.3376], ["In", 0.2563, 0.0074, 0.336], ["In", 0.9992, 0.7468, 0.3367], ["In", 0.2454, 0.4962, 0.3399], ["In", 0.4974, 0.2519, 0.3376], ["In", 0.7523, 0.0039, 0.336], ["In", 0.5042, 0.7506, 0.3383], ["In", 0.7441, 0.4998, 0.338], ["P", 0.125, 0.125, 0.2947], ["P", 0.375, 0.375, 0.2947], ["P", 0.125, 0.625, 0.2947], ["P", 0.375, 0.875, 0.2947], ["P", 0.625, 0.125, 0.2947], ["P", 0.875, 0.375, 0.2947], ["P", 0.625, 0.625, 0.2947], ["P", 0.875, 0.875, 0.2947], ["In", 0.0, 0.0, 0.2526], ["In", 0.25, 0.25, 0.2526], ["In", 0.0, 0.5, 0.2526], ["In", 0.25, 0.75, 0.2526], ["In", 0.5, 0.0, 0.2526], ["In", 0.75, 0.25, 0.2526], ["In", 0.5, 0.5, 0.2526], ["In", 0.75, 0.75, 0.2526], ["P", 0.125, 0.375, 0.2105], ["P", 0.375, 0.125, 0.2105], ["P", 0.125, 0.875, 0.2105], ["P", 0.375, 0.625, 0.2105], ["P", 0.625, 0.375, 0.2105], ["P", 0.875, 0.125, 0.2105], ["P", 0.625, 0.875, 0.2105], ["P", 0.875, 0.625, 0.2105], ["In", 0.0, 0.25, 0.1684], ["In", 0.25, 0.0, 0.1684], ["In", 0.0, 0.75, 0.1684], ["In", 0.25, 0.5, 0.1684], ["In", 0.5, 0.25, 0.1684], ["In", 0.75, 0.0, 0.1684], ["In", 0.5, 0.75, 0.1684], ["In", 0.75, 0.5, 0.1684], ["P", 0.125, 0.125, 0.1263], ["P", 0.375, 0.375, 0.1263], ["P", 0.125, 0.625, 0.1263], ["P", 0.375, 0.875, 0.1263], ["P", 0.625, 0.125, 0.1263], ["P", 0.875, 0.375, 0.1263], ["P", 0.625, 0.625, 0.1263], ["P", 0.875, 0.875, 0.1263], ["In", 0.0015, 0.9957, 0.0825], ["In", 0.2479, 0.2523, 0.0833], ["In", 0.0108, 0.4913, 0.0828], ["In", 0.2511, 0.747, 0.0837], ["In", 0.5032, 0.9983, 0.0856], ["In", 0.7529, 0.2474, 0.0828], ["In", 0.5028, 0.4971, 0.0843], ["In", 0.7597, 0.7432, 0.0847], ["P", 0.1403, 0.3762, 0.0349], ["P", 0.3772, 0.1234, 0.0441], ["P", 0.1327, 0.8729, 0.0379], ["P", 0.368, 0.6094, 0.0413], ["P", 0.6326, 0.3831, 0.04], ["P", 0.8717, 0.114, 0.039], ["P", 0.6431, 0.8815, 0.0435], ["P", 0.8879, 0.621, 0.0396], ["In", 0.002, 0.2454, 0.0012], ["In", 0.2805, 0.9878, 0.9992], ["In", 0.037, 0.7186, 0.9972], ["In", 0.2773, 0.493, 0.9818], ["In", 0.5032, 0.2451, 0.0031], ["In", 0.7068, 0.0346, 0.9947], ["In", 0.4975, 0.7561, 0.0158], ["In", 0.7964, 0.4694, 0.9986], ["O", 0.3901, 0.9535, 0.8146], ["La", 0.506, 0.2041, 0.5043], ["O", 0.4087, 0.8818, 0.442], ["La", 0.0382, 0.019, 0.6914], ["O", 0.3693, 0.1138, 0.4704], ["La", 0.8274, 0.2018, 0.9226], ["O", 0.5437, 0.5623, 0.4761], ["La", 0.7518, 0.7582, 0.952], ["O", 0.7839, 0.4696, 0.8124], ["O", 0.983, 0.5543, 0.8677], ["O", 0.0292, 0.1608, 0.9491], ["La", 0.5173, 0.2708, 0.6065], ["La", 0.7464, 0.9847, 0.4889], ["N", 0.8825, 0.0287, 0.534], ["La", 0.2743, 0.3866, 0.5362], ["La", 0.2688, 0.9445, 0.8642], ["La", 0.5324, 0.0611, 0.9139], ["O", 0.2008, 0.7903, 0.9009], ["O", 0.6213, 0.9552, 0.7036], ["La", 0.0104, 0.3864, 0.834], ["O", 0.5088, 0.4909, 0.6217], ["O", 0.1733, 0.6136, 0.66], ["La", 0.7465, 0.5475, 0.4656], ["O", 0.815, 0.8569, 0.6182], ["La", 0.8678, 0.7101, 0.6664], ["La", 0.0767, 0.5089, 0.7194], ["N", 0.6325, 0.1231, 0.4532], ["La", 0.7777, 0.74, 0.5641], ["La", 0.7373, 0.9737, 0.7606], ["O", 0.9537, 0.2739, 0.5646], ["O", 0.4888, 0.3024, 0.6738], ["O", 0.2453, 0.031, 0.9428], ["La", 0.4635, 0.0654, 0.6837], ["O", 0.5377, 0.5263, 0.746], ["O", 0.7478, 0.5572, 0.5286], ["La", 0.2654, 0.9653, 0.4941], ["N", 0.7035, 0.3511, 0.5922], ["O", 0.6607, 0.7654, 0.7688], ["O", 0.9507, 0.8098, 0.9555], ["O", 0.1901, 0.3882, 0.8728], ["La", 0.5419, 0.3293, 0.74], ["O", 0.7482, 0.5494, 0.9476], ["La", 0.5181, 0.7946, 0.8203], ["O", 0.0532, 0.3798, 0.77], ["O", 0.6371, 0.0852, 0.5381], ["O", 0.6281, 0.9659, 0.816], ["O", 0.1412, 0.0304, 0.5473], ["La", 0.4124, 0.4395, 0.8594], ["La", 0.3488, 0.4857, 0.6623], ["La", 0.8607, 0.4485, 0.5697], ["O", 0.747, 0.7432, 0.8868], ["O", 0.3962, 0.3486, 0.9701], ["La", 0.5425, 0.489, 0.9489], ["O", 0.9165, 0.0312, 0.8864], ["La", 0.0171, 0.0622, 0.8178], ["O", 0.8853, 0.9131, 0.4434], ["La", 0.0468, 0.2824, 0.6324], ["O", 0.9281, 0.0992, 0.6293], ["La", 0.0492, 0.9696, 0.9296], ["O", 0.7329, 0.3955, 0.7179], ["O", 0.1391, 0.863, 0.7172], ["La", 0.7329, 0.5752, 0.7562], ["O", 0.4259, 0.9069, 0.5233], ["O", 0.4707, 0.3724, 0.5462], ["O", 0.4141, 0.7694, 0.7668], ["O", 0.1179, 0.0839, 0.4548], ["La", 0.7104, 0.2893, 0.8308], ["O", 0.6797, 0.1345, 0.8772], ["O", 0.8537, 0.0967, 0.7158], ["O", 0.1438, 0.9035, 0.8091], ["N", 0.3533, 0.5503, 0.9267], ["La", 0.7869, 0.5417, 0.8786], ["O", 0.3845, 0.9031, 0.7047], ["N", 0.3857, 0.1368, 0.7478], ["O", 0.4005, 0.8697, 0.9837], ["La", 0.5708, 0.5335, 0.5606], ["O", 0.7024, 0.6451, 0.6887], ["La", 0.2472, 0.0763, 0.6059], ["O", 0.5023, 0.3285, 0.8114], ["La", 0.7662, 0.9338, 0.8646], ["O", 0.8979, 0.2242, 0.8079], ["La", 0.147, 0.5952, 0.9003], ["O", 0.2147, 0.7769, 0.473], ["La", 0.7857, 0.155, 0.5785], ["La", 0.5149, 0.9601, 0.5782], ["La", 0.0236, 0.7841, 0.7641], ["La", 0.0257, 0.1611, 0.5123], ["O", 0.3926, 0.656, 0.6875], ["La", 0.2636, 0.8077, 0.6647], ["La", 0.6811, 0.4701, 0.6546], ["O", 0.3799, 0.3542, 0.4631], ["O", 0.7544, 0.6003, 0.6078], ["La", 0.2114, 0.2421, 0.7305], ["O", 0.2139, 0.3901, 0.6054], ["O", 0.7169, 0.9511, 0.9396], ["O", 0.4063, 0.1443, 0.5679], ["O", 0.1398, 0.0931, 0.8715], ["O", 0.1229, 0.9255, 0.6335], ["O", 0.6644, 0.1868, 0.7717], ["O", 0.5922, 0.4499, 0.8872], ["La", 0.9952, 0.9223, 0.5824], ["O", 0.4037, 0.6062, 0.8303], ["O", 0.3878, 0.1512, 0.8784], ["La", 0.2827, 0.9469, 0.7594], ["O", 0.4637, 0.8788, 0.8871], ["La", 0.5072, 0.7611, 0.4883], ["O", 0.8883, 0.8701, 0.7015], ["O", 0.6228, 0.0962, 0.6249], ["O", 0.5569, 0.6884, 0.9633], ["O", 0.9519, 0.5589, 0.4713], ["La", 0.8796, 0.271, 0.7418], ["La", 0.2276, 0.2194, 0.9106], ["N", 0.3801, 0.9592, 0.6273], ["O", 0.8313, 0.3675, 0.4466], ["La", 0.7685, 0.0058, 0.6616], ["O", 0.849, 0.3387, 0.8797], ["O", 0.1905, 0.1568, 0.6673], ["O", 0.0256, 0.3165, 0.6954], ["O", 0.1021, 0.0929, 0.753], ["O", 0.1718, 0.283, 0.4954], ["O", 0.8727, 0.3339, 0.9736], ["O", 0.13, 0.5992, 0.967], ["O", 0.2789, 0.4331, 0.7221], ["O", 0.705, 0.7703, 0.4727], ["O", 0.58, 0.7425, 0.5518], ["La", 0.0728, 0.6741, 0.5032], ["La", 0.11, 0.5776, 0.6004], ["La", 0.3462, 0.5892, 0.7652], ["La", 0.3853, 0.7552, 0.9298], ["N", 0.9894, 0.7182, 0.5641], ["La", 0.487, 0.1241, 0.8083], ["O", 0.9231, 0.6327, 0.7282], ["O", 0.1514, 0.6395, 0.7629], ["N", 0.6152, 0.1606, 0.9666], ["La", 0.5397, 0.7639, 0.713], ["O", 0.1891, 0.5575, 0.538], ["O", 0.9662, 0.469, 0.6266], ["O", 0.882, 0.9238, 0.8041]]}, "structure_after_r2scan": {"lattice_angstrom": [[11.81, 0.0, 0.0], [0.0, 11.81, 0.0], [0.0, 0.0, 35.059]], "sites_fractional": [["In", 0.0072, 0.004, 0.4156], ["In", 0.2487, 0.2307, 0.4425], ["In", 0.9671, 0.4562, 0.4227], ["In", 0.2759, 0.7821, 0.4168], ["In", 0.4921, 0.0356, 0.4232], ["In", 0.7265, 0.2367, 0.4197], ["In", 0.4602, 0.4696, 0.4304], ["In", 0.7743, 0.7967, 0.4155], ["P", 0.1279, 0.3623, 0.3878], ["P", 0.3588, 0.1419, 0.3796], ["P", 0.1283, 0.8754, 0.3753], ["P", 0.3747, 0.6191, 0.3833], ["P", 0.6096, 0.3813, 0.3819], ["P", 0.8739, 0.1318, 0.3781], ["P", 0.6179, 0.8912, 0.3787], ["P", 0.8699, 0.6241, 0.3816], ["In", 0.0049, 0.2538, 0.3381], ["In", 0.2554, 0.0065, 0.3363], ["In", 0.9976, 0.7449, 0.3369], ["In", 0.2437, 0.4953, 0.3405], ["In", 0.4958, 0.2499, 0.3377], ["In", 0.7513, 0.0025, 0.3364], ["In", 0.503, 0.7491, 0.3389], ["In", 0.7433, 0.4991, 0.3383], ["P", 0.125, 0.125, 0.2947], ["P", 0.375, 0.375, 0.2947], ["P", 0.125, 0.625, 0.2947], ["P", 0.375, 0.875, 0.2947], ["P", 0.625, 0.125, 0.2947], ["P", 0.875, 0.375, 0.2947], ["P", 0.625, 0.625, 0.2947], ["P", 0.875, 0.875, 0.2947], ["In", 0.0, 0.0, 0.2526], ["In", 0.25, 0.25, 0.2526], ["In", 0.0, 0.5, 0.2526], ["In", 0.25, 0.75, 0.2526], ["In", 0.5, 0.0, 0.2526], ["In", 0.75, 0.25, 0.2526], ["In", 0.5, 0.5, 0.2526], ["In", 0.75, 0.75, 0.2526], ["P", 0.125, 0.375, 0.2105], ["P", 0.375, 0.125, 0.2105], ["P", 0.125, 0.875, 0.2105], ["P", 0.375, 0.625, 0.2105], ["P", 0.625, 0.375, 0.2105], ["P", 0.875, 0.125, 0.2105], ["P", 0.625, 0.875, 0.2105], ["P", 0.875, 0.625, 0.2105], ["In", 0.0, 0.25, 0.1684], ["In", 0.25, 0.0, 0.1684], ["In", 0.0, 0.75, 0.1684], ["In", 0.25, 0.5, 0.1684], ["In", 0.5, 0.25, 0.1684], ["In", 0.75, 0.0, 0.1684], ["In", 0.5, 0.75, 0.1684], ["In", 0.75, 0.5, 0.1684], ["P", 0.125, 0.125, 0.1263], ["P", 0.375, 0.375, 0.1263], ["P", 0.125, 0.625, 0.1263], ["P", 0.375, 0.875, 0.1263], ["P", 0.625, 0.125, 0.1263], ["P", 0.875, 0.375, 0.1263], ["P", 0.625, 0.625, 0.1263], ["P", 0.875, 0.875, 0.1263], ["In", 0.0011, 0.9954, 0.0823], ["In", 0.2475, 0.2524, 0.0831], ["In", 0.0113, 0.4908, 0.0824], ["In", 0.2503, 0.7477, 0.0837], ["In", 0.5023, 0.9986, 0.0856], ["In", 0.7527, 0.2477, 0.0826], ["In", 0.5023, 0.4981, 0.0841], ["In", 0.7596, 0.7433, 0.0847], ["P", 0.1407, 0.3768, 0.0348], ["P", 0.3761, 0.1225, 0.044], ["P", 0.1324, 0.8728, 0.0381], ["P", 0.3656, 0.61, 0.0417], ["P", 0.6326, 0.3835, 0.0403], ["P", 0.87, 0.113, 0.0393], ["P", 0.6416, 0.882, 0.0443], ["P", 0.8877, 0.6213, 0.0404], ["In", 0.9996, 0.2465, 0.0018], ["In", 0.2794, 0.9866, 0.9989], ["In", 0.0362, 0.718, 0.9976], ["In", 0.2781, 0.4945, 0.9824], ["In", 0.5026, 0.2454, 0.0035], ["In", 0.7041, 0.0342, 0.9952], ["In", 0.4952, 0.7582, 0.0161], ["In", 0.796, 0.4712, 0.999], ["O", 0.3842, 0.953, 0.8153], ["La", 0.499, 0.2006, 0.5058], ["O", 0.4071, 0.8814, 0.4411], ["La", 0.0316, 0.0167, 0.6922], ["O", 0.367, 0.1105, 0.4691], ["La", 0.8222, 0.202, 0.9234], ["O", 0.5392, 0.5591, 0.4754], ["La", 0.7501, 0.7578, 0.9527], ["O", 0.7801, 0.4697, 0.8131], ["O", 0.9814, 0.5548, 0.8675], ["O", 0.0271, 0.1621, 0.9499], ["La", 0.5124, 0.2682, 0.6072], ["La", 0.7404, 0.9819, 0.4892], ["N", 0.8758, 0.0269, 0.5332], ["La", 0.2668, 0.3836, 0.5377], ["La", 0.2644, 0.9447, 0.8653], ["La", 0.5262, 0.0613, 0.9153], ["O", 0.2032, 0.7865, 0.9019], ["O", 0.6133, 0.9534, 0.7042], ["La", 0.0074, 0.3854, 0.8339], ["O", 0.5001, 0.4891, 0.6207], ["O", 0.1648, 0.6106, 0.6607], ["La", 0.7416, 0.5491, 0.4656], ["O", 0.8085, 0.8539, 0.6184], ["La", 0.8618, 0.7094, 0.6677], ["La", 0.0708, 0.5065, 0.7198], ["N", 0.6298, 0.1233, 0.4535], ["La", 0.7747, 0.736, 0.5646], ["La", 0.7331, 0.9675, 0.7608], ["O", 0.9492, 0.2694, 0.5649], ["O", 0.4881, 0.3056, 0.6738], ["O", 0.2402, 0.0289, 0.9431], ["La", 0.4553, 0.0634, 0.6851], ["O", 0.5294, 0.5278, 0.7459], ["O", 0.7418, 0.5521, 0.5282], ["La", 0.2602, 0.9652, 0.4942], ["N", 0.6977, 0.3444, 0.5924], ["O", 0.6538, 0.7625, 0.7697], ["O", 0.95, 0.8092, 0.9563], ["O", 0.187, 0.3885, 0.8734], ["La", 0.535, 0.3299, 0.7408], ["O", 0.7484, 0.5489, 0.948], ["La", 0.5107, 0.7937, 0.8204], ["O", 0.0572, 0.3734, 0.7708], ["O", 0.6301, 0.0792, 0.5379], ["O", 0.624, 0.9664, 0.8164], ["O", 0.1359, 0.0265, 0.5472], ["La", 0.4081, 0.4391, 0.86], ["La", 0.3418, 0.4835, 0.6622], ["La", 0.8536, 0.4442, 0.5705], ["O", 0.7428, 0.7426, 0.8882], ["O", 0.3935, 0.3477, 0.971], ["La", 0.5427, 0.4874, 0.9494], ["O", 0.9108, 0.0315, 0.8872], ["La", 0.0109, 0.0595, 0.8185], ["O", 0.8826, 0.9088, 0.4431], ["La", 0.0412, 0.2808, 0.6331], ["O", 0.9202, 0.0941, 0.6291], ["La", 0.0431, 0.9711, 0.9304], ["O", 0.7265, 0.3962, 0.7186], ["O", 0.1304, 0.8593, 0.718], ["La", 0.727, 0.5747, 0.7568], ["O", 0.418, 0.9017, 0.5234], ["O", 0.4649, 0.3703, 0.5454], ["O", 0.4039, 0.7669, 0.767], ["O", 0.1154, 0.0818, 0.4541], ["La", 0.7056, 0.2896, 0.8317], ["O", 0.6727, 0.135, 0.8785], ["O", 0.8456, 0.0946, 0.7159], ["O", 0.1372, 0.9021, 0.8111], ["N", 0.3527, 0.55, 0.9277], ["La", 0.7848, 0.5424, 0.8788], ["O", 0.3757, 0.9017, 0.7054], ["N", 0.3807, 0.1374, 0.7485], ["O", 0.4024, 0.8729, 0.9832], ["La", 0.5649, 0.5317, 0.5604], ["O", 0.6947, 0.6445, 0.6892], ["La", 0.2431, 0.0713, 0.6066], ["O", 0.4955, 0.3286, 0.8125], ["La", 0.7593, 0.9326, 0.8653], ["O", 0.8929, 0.2237, 0.8088], ["La", 0.1429, 0.5941, 0.901], ["O", 0.2132, 0.7775, 0.4723], ["La", 0.7793, 0.1513, 0.5787], ["La", 0.5096, 0.9541, 0.5788], ["La", 0.0171, 0.78, 0.7657], ["La", 0.0214, 0.1571, 0.5128], ["O", 0.3881, 0.6555, 0.6853], ["La", 0.2561, 0.8047, 0.6657], ["La", 0.67, 0.4701, 0.6559], ["O", 0.3761, 0.3513, 0.4615], ["O", 0.7473, 0.5955, 0.6079], ["La", 0.2035, 0.2415, 0.7319], ["O", 0.2074, 0.3898, 0.6054], ["O", 0.7154, 0.9509, 0.941], ["O", 0.3998, 0.1411, 0.5672], ["O", 0.1345, 0.0945, 0.8718], ["O", 0.1149, 0.9219, 0.6336], ["O", 0.6596, 0.1905, 0.7721], ["O", 0.5894, 0.4507, 0.888], ["La", 0.9887, 0.9214, 0.5832], ["O", 0.4003, 0.6068, 0.8314], ["O", 0.3822, 0.1496, 0.8799], ["La", 0.2746, 0.9446, 0.7604], ["O", 0.4649, 0.8781, 0.8872], ["La", 0.5002, 0.7583, 0.4879], ["O", 0.8786, 0.8676, 0.7029], ["O", 0.6159, 0.0928, 0.6246], ["O", 0.5569, 0.6859, 0.9652], ["O", 0.9492, 0.5568, 0.4709], ["La", 0.8701, 0.2678, 0.7425], ["La", 0.2216, 0.2197, 0.9112], ["N", 0.3753, 0.9543, 0.6273], ["O", 0.8257, 0.3667, 0.4458], ["La", 0.7603, 0.0027, 0.662], ["O", 0.8442, 0.3395, 0.8809], ["O", 0.1861, 0.1542, 0.6678], ["O", 0.016, 0.313, 0.6958], ["O", 0.0963, 0.0889, 0.7534], ["O", 0.1701, 0.2783, 0.4955], ["O", 0.8712, 0.3355, 0.9746], ["O", 0.1266, 0.5961, 0.968], ["O", 0.2744, 0.4323, 0.7223], ["O", 0.6983, 0.7634, 0.4702], ["O", 0.5772, 0.7419, 0.5504], ["La", 0.0714, 0.6723, 0.5027], ["La", 0.1032, 0.5779, 0.6009], ["La", 0.339, 0.5872, 0.7665], ["La", 0.3873, 0.7532, 0.9298], ["N", 0.9848, 0.7176, 0.5628], ["La", 0.4827, 0.1227, 0.8088], ["O", 0.9156, 0.6294, 0.7297], ["O", 0.1438, 0.6347, 0.7639], ["N", 0.6169, 0.1633, 0.9668], ["La", 0.5314, 0.7611, 0.7135], ["O", 0.1854, 0.5568, 0.5385], ["O", 0.9622, 0.4666, 0.6264], ["O", 0.8769, 0.9194, 0.8051]]}, "definitions": "The barrier for holes is the channel's valence edge less the insulator's, and that for electrons is the insulator's conduction edge less the channel's. By our own rule, the glass's valence edge passes over one filled level for every 20 anions, which in oxides usually puts it 0.2 to 0.7 eV under the highest, and with nitrogen can put it further. Its conduction edge passes over up to as many empty levels that are spread over fewer than ten atoms.", "run_times": ["r²SCAN and HSE06 on the channel's crystal in our DFT code (8 atoms): 28 s on 16 vCPUs (AMD EPYC).", "melt, quench and vibrations of the glass with PET-MAD, 6 runs (90 atoms): 1,530 to 3,086 s each on 4 vCPUs (AMD EPYC).", "r²SCAN relaxation of the glass in our DFT code, 6 runs (90 atoms): 169 to 448 s each on 16 vCPUs (AMD EPYC, Intel Xeon).", "levels of the glass in our DFT code, once with HSE06 and twice with dielectric-dependent PBE0, 6 runs (90 atoms): 265 to 980 s each on 16 vCPUs (AMD EPYC, Intel Xeon).", "melt and quench of the insulator on the channel with PET-MAD, 10 runs (226 atoms): 437 to 1,526 s each on 16 vCPUs (AMD EPYC, Intel Xeon).", "r²SCAN relaxation of the stack in our DFT code, 10 runs (226 atoms): 283 to 969 s each on 16 vCPUs (AMD EPYC, Intel Xeon)."]}